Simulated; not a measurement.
{"property": "core-level binding energies and their shifts (XPS)", "surface": "hydroxylated monoclinic HfO₂(001), with 7.6 bridging OH per nm²", "species": "HCl (hydrogen chloride), after a reaction on the surface. It is split into Cl (bonded to the surface's Hf) and H (bonded to the surface's O). Within the adsorbate 1 Cl–H bond opened.", "structure_from": "r²SCAN+rVV10 in our DFT code relaxed it, after a search with a learned potential. That search was for the whole adsorbate and met this product on the way, so other products may lie lower, and the barrier to it wasn't calculated. In that functional it lies at -1.60 eV from the clean slab and the free adsorbate.", "series": ["Core levels of the products of the adsorption of the hydrides of Si, P, S and Cl on hydroxylated monoclinic HfO₂(001), with 7.6 bridging OH per nm², changing the element", "Core levels of the products of the adsorption of the hydrogen halides on hydroxylated monoclinic HfO₂(001), with 7.6 bridging OH per nm², changing the halogen", "Core levels of the products of the adsorption of chlorinating gases on hydroxylated monoclinic HfO₂(001), with 7.6 bridging OH per nm², changing the gas", "Core levels of the products of the adsorption of HCl on hydroxylated HfO₂, changing its form and face", "Core levels of the products of the adsorption of HCl on monoclinic HfO₂(001), changing how the surface is ended"], "slab": "The slab was cut from the bulk crystal, with 4 trilayers, of which the lowest is held. Water was split on it, at places that were sought with the learned potential PET-MAD and ranked in r²SCAN+rVV10. Its back has the same ending, which is held too. Here its cell has 17 H, 72 O, 32 Hf and Cl in all, on 1.06 nm², which makes 0.95 of the added species per nm².", "definition": "A binding energy is the energy that takes one electron out of that atom's core shell, with the other electrons relaxed and the nuclei held, as in the main line of an X-ray photoelectron spectrum (XPS). It counts from the clean face's vacuum level, with the substrate's own lines held where they are on the clean face, as spectra are aligned in practice. A measured spectrum counts from the sample's Fermi level, and so lies several eV lower, so it's the distances between the lines here, the substrate's included, that compare with one. A shift is this line less the other, so that a positive one is a higher binding energy. Its initial-state part is the change in the depth of the shell's Kohn–Sham level without a hole, and its final-state part is the rest, which is negative where the hole is better screened. Satellites, multiplets and vibrations are left out.", "method": "Plane-wave PAW DFT in VASP 6.6.1, in r²SCAN, HSE06 and PBEsol, all on that one structure, with a cutoff of 450 eV, real-space projectors, Gaussian smearing of 0.05 eV, the Γ point, and the Coulomb kernel cut off across the vacuum. The PAW files are H, O, Hf_sv_GW and Cl_GW. Each energy is the difference of two self-consistent total energies, with and without the hole (ΔSCF). The hole is spherical and has no spin, and the rest of the core is frozen. The runs have no spin. The electron leaves the slab. Our own classical correction turns the thin slab, with a hole in every cell, into a thick solid with one hole. It treats the hole as a charge in a layered dielectric (after Komsa and Pasquarello, Phys. Rev. Lett. 110, 095505, 2013), whose permittivity is the slab's own answer to a field in r²SCAN. With a hole the bands' fillings are held, with few or no empty bands, so VASP's warnings of too few bands and of their order are expected. The energy is minimised until a step gains under 3 meV, or for at most 16 steps (twice, if those still gain over 30), in PBEsol from the ground state's orbitals, and then in each other functional from the last one's. That aims at the state which grows out of the ground state, though where the hole pulls an empty level down, electrons can drift into it. Charges are Bader's, from critic2, and count the hole's own. They're only a rough guide to a shift, since a hole makes its atom's basin swell, and the border between two atoms of one element moves easily. So a species' gain of Bader electrons overstates what the hole draws from the slab, most of all where its atom is bonded to the surface. A bond here is a distance within about 0.4 Å of the sum of two covalent radii.", "scale": "The calculation gives only differences, so each functional is made to match one measured line of each element, which no shift depends on: Cl 2p3/2 at 207.39 eV in HCl gas (as given by Beach, 1985); Hf 4f7/2 at 14.2 eV from the Fermi level in hafnium (as given by the X-Ray Data Booklet), with HSE06 made to match r²SCAN on HfCl4 gas instead; O 1s at 539.9 eV in H2O gas (as given by Ozaki et al., 2016). ", "known_errors": "Our lab check was on OH, water and small molecules on oxides, half of them on TiO₂. r²SCAN missed 14 measured shifts between two lines of one element in one sample by 0.30 eV on average, or 11% of their mean size (HSE06 by 0.31 eV and PBEsol by 0.29 eV), and by 1.1 at most, and had the right sign in 14 of the 14 of 0.2 eV or more. It missed 4 distances between lines of unlike elements by 0.34 eV on average, or 0.16% (HSE06 by 0.26 eV and PBEsol by 0.53 eV), and by 0.5 at most. That met our own marks. It had no case like this one, with such a species on this sort of substrate, so these values' errors may be larger. A transition metal's own line in a compound is less sure: r²SCAN missed 6 measured shifts of Ti, Cr, Fe and Co between gases by 0.45 eV on average, or 18% (HSE06 by 0.30 eV). The scale of Hf is set in a metallic crystal, and carries over to other materials less well. On such scales r²SCAN's binding energies of gases were off from measurements by -0.1 to +0.1 eV for Sn, -1.2 to -0.3 eV for Ti, -1.1 to -0.3 eV for Cr, +0.3 to +0.4 eV for Fe and +0.2 to +0.9 eV for Co (at most 0.3%), and no other element was tested. A distance between such a line and another element's has that error too, and shifts between like compounds should be surer. On the molecules by which we chose the PAW files, r²SCAN's shifts differed on average from those of all-electron PySCF, whose whole core relaxes, by 0.09 eV for Cl (3%; 7 molecules; 0.03 eV in the final-state part alone), 0.04 eV for Hf (2%; 3 molecules; 0.25 eV in the final-state part alone) and 0.03 eV for O (2%; 8 molecules; 0.05 eV in the final-state part alone). In tests on a few insulators and semiconductors, a line moved by 0.03 eV on average and 0.16 at most with the holes twice as far apart, at the same coverage (21 holes, in PBEsol); by 0.03 eV on average and 0.10 at most with a thicker slab (9 holes, in PBEsol); by 0.01 eV on average and 0.08 at most with a finer k-mesh (15 holes, in PBEsol); by 0.03 eV on average and 0.13 at most with a cutoff of 600 eV and exact projectors (9 holes, in r²SCAN). Between our thin slabs of one compound, the distance of the substrate's own lines from each other varies by up to about 0.4 eV (0.7 in SrTiO₃). No shift of a surface species from a free molecule was checked against measurements, and such a one also has the error of the face's vacuum level. The lines are for this coverage, and include the field of the species in the other cells. In three PBEsol tests outside metals, a quarter of the coverage moved a line by 0.14 to 0.37 eV, or 14 to 27% of the species' change to the vacuum level. A line also depends on its structure: bonds 0.02 Å shorter moved one molecule's Hf 4f by 0.22 eV.", "substrate": {"about": "Its own lines are of a hole on one atom near the clean slab's middle, which is only 5 Å under its outermost atoms, moved by their initial-state shifts to the mean of that element's atoms there.", "binding_energy_eV": {"Hf 4f7/2": {"r²SCAN": 21.39, "HSE06": 21.39, "PBEsol": 21.0}, "O 1s": {"r²SCAN": 535.3, "HSE06": 535.31, "PBEsol": 535.4}}, "standard_deviation_of_those_atoms'_levels_in_r²SCAN_eV": {"Hf": 0.03, "O": 0.16}, "electronic_permittivity_in_the_slab's_middle_in_r²SCAN": 4.3, "change_of_the_vacuum_level_from_the_clean_face's_in_r²SCAN_eV": 0.23}, "lines": [{"line": "Cl 2p3/2", "atom": "Cl1", "which_is": "Cl, bonded to Hf of the surface", "atoms_like_it_with_itself": 1, "bond_lengths_ang": {"surface Hf": [2.58]}, "hydrogen_bonds": ["accepted from O, 2.43 Å from the H"], "height_over_the_clean_face's_outermost_heavy_atom_ang": 1.3, "binding_energy_eV": {"r²SCAN": 203.12, "HSE06": 203.13, "PBEsol": 203.2}, "shifts": [{"from": "free HCl's Cl bonded to H", "eV": {"r²SCAN": -4.27, "HSE06": -4.26, "PBEsol": -4.19}, "initial-state_part_in_r²SCAN_eV": -1.74, "final-state_part_in_r²SCAN_eV": -2.53}], "in_r²SCAN": {"bader_charge_without_and_with_the_hole_e": [-0.72, 0.04], "species'_gain_of_bader_electrons_with_the_hole": 0.23, "correction_for_the_hole's_images_already_included_eV": 3.26}}, {"line": "Hf 4f7/2", "atom": "Hf2", "which_is": "surface Hf bonded to 6 O, and to Cl of the species", "atoms_like_it_with_itself": 1, "bond_lengths_ang": {"O": [2.05, 2.11, 2.11, 2.13, 2.18, 2.25], "species Cl": [2.58]}, "height_over_the_clean_face's_outermost_heavy_atom_ang": -1.1, "binding_energy_eV": {"r²SCAN": 21.83, "HSE06": 21.84, "PBEsol": 21.42}, "shifts": [{"from": "the substrate's own line", "eV": {"r²SCAN": 0.44, "HSE06": 0.45, "PBEsol": 0.41}, "initial-state_part_in_r²SCAN_eV": 0.26, "final-state_part_in_r²SCAN_eV": 0.18}], "in_r²SCAN": {"bader_charge_without_and_with_the_hole_e": [2.65, 2.77], "correction_for_the_hole's_images_already_included_eV": 2.96}}, {"line": "O 1s", "atom": "O3", "which_is": "surface O bonded to H and 2 Hf", "atoms_like_it_with_itself": 1, "bond_lengths_ang": {"H": [0.97], "Hf": [2.13, 2.18]}, "hydrogen_bonds": ["accepted from O, 1.76 Å from the H"], "height_over_the_clean_face's_outermost_heavy_atom_ang": -0.2, "binding_energy_eV": {"r²SCAN": 537.04, "HSE06": 537.06, "PBEsol": 537.04}, "shifts": [{"from": "the substrate's own line", "eV": {"r²SCAN": 1.73, "HSE06": 1.75, "PBEsol": 1.63}, "initial-state_part_in_r²SCAN_eV": 0.77, "final-state_part_in_r²SCAN_eV": 0.96}], "in_r²SCAN": {"bader_charge_without_and_with_the_hole_e": [-1.38, -0.94], "correction_for_the_hole's_images_already_included_eV": 3.04}}], "agreement_of_the_functionals": {"shifts_whose_sign_they_agree_on": 3, "shifts_whose_sign_they_disagree_on": 0, "their_mean_span": "0.08 eV, or 4% of the shifts' mean size"}, "clean_face's_top_atoms'_binding_energies_in_r²SCAN_eV": ["O bonded to H and 2 Hf, 0.0 Å deep: 536.45", "Hf bonded to 6 O, 1.2 Å deep: 21.38", "Hf bonded to 7 O, 1.5 Å deep: 21.54", "O bonded to 2 Hf, 0.3 Å deep: 534.67", "O bonded to 3 Hf, 1.7 Å deep: 535.20", "O bonded to 4 Hf, 2.8 Å deep: 535.68", "O bonded to H and 2 Hf, 0.7 Å deep: 536.60"], "structure": {"about": "In Å, with z along the outward normal. The atoms with lines are numbered, and the rest of the species and the slab's nearest atoms follow.", "cell_ang": [[10.179, 0.0, 0.0], [0.0, 10.368, 0.0], [0.0, 0.0, 23.0]], "atoms": ["Cl1 0.00 0.00 0.00", "Hf2 -0.70 -0.85 -2.33", "O3 -2.45 0.13 -1.47", "H -2.18 0.32 -0.56", "H -3.48 -1.29 -1.52", "O 0.47 0.68 -3.01", "O -1.30 -2.29 -3.75", "O 1.10 -1.90 -2.07", "Hf -2.92 1.75 -2.79", "O -1.61 -2.46 -1.28", "O -1.83 0.21 -3.97", "H -0.93 2.07 -0.86", "H 1.59 -1.45 -1.36", "O -1.56 2.63 -1.34", "O -4.10 -1.94 -1.93", "O -4.62 0.66 -3.03", "H -1.42 -2.80 -0.40", "O 3.04 0.25 -1.53", "Hf -0.24 1.31 -4.96", "Hf -2.83 -3.53 -2.71", "Hf -2.45 -1.31 -5.38", "O -4.02 3.34 -1.91"]}, "run_times": ["the ground state of a slab in VASP, in PBEsol and then r²SCAN and then HSE06, with its answer to a field (122 atoms): 2,450 s on 16 vCPUs (AMD EPYC).", "a core hole of a slab in VASP, in PBEsol and then r²SCAN and then HSE06, 3 runs (122 atoms): 1,106 to 1,639 s each on 16 vCPUs (AMD EPYC, Intel Xeon)."]}